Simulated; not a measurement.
{"formula": "MnSeS", "space_group": "C2/m", "property": "relaxed structure and formation energy", "method": {"name": "r²SCAN+rVV10", "program": "dft", "known_error": "On layered crystals in our tests, it missed measured formation enthalpies by 0.08 eV per atom and volumes by 1.9% on average. Its competing phases and elements may have used any of our builds. Put on one zero, their energies agreed within 0.13 meV per atom in nine of ten, but about one magnetic run in fifty ended in another state."}, "notes": ["A learned potential took the relaxation's first steps, and DFT finished it. No distortion of lower symmetry was looked for, except any that an order of spins or orbitals brings, so the crystal may be unstable against one.", "The hull is built from a list of measured and predicted phases of these elements, in the same method. Most of those were relaxed by a learned potential and then loosely by DFT, which in a few left the potential's cell as it was.", "In our tests the cohesive energies of 22 transition metals missed by 0.4 eV per atom on average, and a compound carries its elements' errors in proportion.", "The states at the Fermi level are averaged over about 0.1 eV.", "A label such as Mn1 counts that element's sites, in the structure's order.", "Our list of phases has no other structure of this formula, so none was compared.", "Without a U, r²SCAN+rVV10 can turn an insulating sulfide or selenide with moments into a metal, as r²SCAN did GaV₄S₈ in our tests, though most such metals had no gap in HSE06 either.", "r²SCAN+rVV10 can give a metal moments that are too large, or that the real one lacks, and can choose the wrong order.", "r²SCAN's large moments on Mn made several metals' volumes over 5% too large in our tests."], "caution": "Some of these results are doubtful; see the notes after them.", "structure": {"cell": {"a": 11.991, "b": 3.432, "c": 5.965, "beta": 98.38}, "sites": [["Mn", "2a", 0, 0, 0], ["Mn", "2d", 0, 0.5, 0.5], ["Se", "4i", 0.1235, 0, 0.3704], ["S", "4i", 0.3943, 0, 0.138]], "relaxed_in": "r²SCAN+rVV10", "before_relaxation": {"source": "a calculated one from the Alexandria database", "space_group": "C2/m", "cell": {"a": 13.404, "b": 3.369, "c": 5.909, "beta": 96.96}, "sites": [["Mn", "2a", 0, 0, 0], ["Mn", "2d", 0, 0.5, 0.5], ["Se", "4i", 0.1135, 0, 0.3634], ["S", "4i", 0.4043, 0, 0.1433]]}}, "values": {"formation_energy_eV_per_atom": -0.732, "energy_above_hull_meV_per_atom": 10, "cohesive_energy_eV_per_atom": 3.81, "band_gap_eV": 0.0, "states_at_fermi_level_per_eV_per_atom": 0.12, "unenhanced_sommerfeld_coefficient_mJ_per_K2_per_mol_of_atoms": 0.28, "density_g_per_cm3": 4.54, "volume_Å3_per_atom": 20.24, "magnetic_order": "ferromagnetic", "kind_of_order_is_decided_in_this_method": false, "net_moment_μB_per_formula_unit": 3.0, "dimensions_of_bonding": 2, "is_polar": false, "nearest_neighbours_Å": {"Mn–S": 2.34, "Mn–Se": 2.46}, "neighbours": {"Mn1": "4 S at 2.35 Å and 2 Se at 2.47 Å [MnS₄Se₂ octahedron, angles 86 to 94°]", "Mn2": "2 S at 2.34 Å and 4 Se at 2.46 Å [MnS₂Se₄ octahedron]", "Se": "3 Mn (2 at 2.46 and 1 at 2.47 Å)", "S": "3 Mn (1 at 2.34 and 2 at 2.35 Å)"}, "shortest_distances_of_other_pairs_Å": {"Mn–Mn": 3.43}, "lowest_mixture_of_other_formulas": [{"formula": "MnS2", "space_group": "P-3m1", "share_of_atoms": 0.5, "formation_energy_eV_per_atom": -0.8, "structure_is_by_analogy": true}, {"formula": "MnSe2", "space_group": "P-3m1", "share_of_atoms": 0.5, "formation_energy_eV_per_atom": -0.685, "structure_is_by_analogy": true}], "energy_above_that_mixture_meV_per_atom": 10}, "notes_on_the_results": {"notes": ["Another state ties with parallel spins, which are shown by convention.", "Through its 2 Se and 4 S, Mn1 shares edges with 6 Mn. Through its 4 Se and 2 S, Mn2 shares edges with 6 Mn.", "The strongest bonds, judged by their lengths, form layers, and the shortest contact between those is Se–Se at 3.63 Å.", "The formation energy is relative to antiferromagnetic δ-Mn (lower in r²SCAN+rVV10 than its usual form), trigonal Se and orthorhombic S₈.", "The MnSe₂ in the mixture lies 50 meV per atom below a measured form, which is in space group Pa-3 (COD 1010097).", "The magnetic order is undecided, since the lowest states are too close to rank with confidence.", "It has no gap, as the valence and conduction bands overlap, by at least 0.30 eV."]}, "run_times": {"relaxation_and_ground_state": ["The learned potential PET-OMat, first guess at the structure, which DFT may not use (6 atoms): 7 s on 4 vCPUs (Intel Xeon).", "r²SCAN+rVV10 single point, 3 runs (6 atoms, spin-polarised): from 12 s (80 k-points) to 13 s (270 k-points, light settings) on 4 vCPUs (AMD EPYC), summing to 38 s.", "r²SCAN+rVV10 single point, 22 runs (spin-polarised, light settings): from 5 s (12 atoms, 144 k-points) to 28 s (24 atoms, 96 k-points) on 16 vCPUs (AMD EPYC), summing to 3.8 min.", "r²SCAN+rVV10 relaxation, 10 runs (spin-polarised): from 21 s (6 atoms, 384 k-points, 6 steps) to 61 s (24 atoms, 240 k-points, 2 steps) on 16 vCPUs (AMD EPYC), summing to 6.2 min.", "r²SCAN+rVV10 single point with band energies, 3 runs (6 atoms, 960 k-points, spin-polarised): from 16 s (bands at 28 k-points) to 25 s (bands at 516 k-points) on 16 vCPUs (AMD EPYC), summing to 59 s.", "Together these used 3.0 vCPU-hours."]}}